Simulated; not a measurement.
{"formula": "Y2PtSe", "space_group": "Cmcm", "property": "optical response and colour of a metal", "method": {"name": "r²SCAN", "program": "dft", "known_error": "In our tests on 21 metals, its reflectance near 633 nm missed the measured one by 4 percentage points in the median, but by 19 to 28 in copper, TiN and AuAl₂, and in an earlier test by 38 in VN."}, "notes": ["The spectrum is that of independent particles, without local fields or spin–orbit coupling. The free electrons' damping isn't calculated, but taken as 0.1 eV. The transitions between bands are smeared by 0.1 eV, and their lifetimes, which would smooth peaks and dips, are left out.", "A reflectance is a flat surface's at normal incidence, and the colour is that of its mirror reflection in daylight. They and ε are means over polarisations. The film is free-standing and has that mean ε, and the sunlight is AM1.5G. The sphere is far smaller than the wavelength, and a value for a range is a mean over photon energy. The dip is the lowest clear local minimum from 390 to 750 nm, and its place is only rough.", "The lowest plasmon is taken as the first energy at which ε₁ rises through zero with an ε₂ under 2, or under 5 if that zero is sharp. The strongest peak of energy loss can lie far higher. Over 8 eV ε₁ often grazes zero, so the plasmon can be many eV wide, and another zero could have counted. Its energy hasn't been tested against measurement."], "values": {"unscreened_plasma_energy_of_free_electrons_eV": 3.15, "least_unscreened_plasma_energy_over_polarisations_eV": 1.77, "polarisation_of_plasmon_and_onset": "along a", "lowest_plasmon_eV": 15.29, "interband_onset_eV": null, "reflectance_percent": {"450 nm": 35, "550 nm": 34, "633 nm": 31, "650 nm": 31}, "permittivity_at_633_nm": {"ε1": 4.0, "ε2": 6.5}, "dip_in_reflectance": {"wavelength_nm": 630, "reflectance_percent": 31}, "interband_ε2": {"0.5 eV": 63, "0.75 eV": 20, "1 eV": 10, "1.25 eV": 8.2, "1.5 eV": 7.4, "2 eV": 6.5, "3 eV": 7.7, "5 eV": 8.4}, "colour_CIELAB": {"L*": 65, "a*": -3, "b*": -2, "C*": 4}, "sunlight_absorbed_by_an_opaque_piece_percent": 54, "daylight_through_a_10_nm_film_percent": 46, "width_of_hyperbolic_range_eV": 0.0, "absorption_of_a_small_sphere_in_water_um2_per_um3": {"400 to 700 nm": 18, "700 to 1350 nm": 13}, "mean_interband_ε2_from_800_to_2500_nm": 17}, "structure": {"cell": {"a": 3.882, "b": 22.58, "c": 4.263}, "sites": [["Y", "4c", 0, 0.0615, 0.25], ["Y", "4c", 0, 0.3246, 0.25], ["Pt", "4c", 0, 0.4529, 0.25], ["Se", "4c", 0, 0.1931, 0.25]], "relaxed_in": "r²SCAN", "starting_structure": "a calculated one from the Alexandria database"}, "ground_state": {"method": "r²SCAN", "program": "dft", "energy_above_hull_meV_per_atom": 22, "magnetic_order": "none"}, "notes_on_the_results": {"notes": ["The free electrons' plasma energy is 3.15 eV (3.8 along a, 1.8 along b and 3.4 along c). The plasmon is given for light polarised along a, where the crystal conducts best. That polarisation's ε₁ first rises through zero at 1.99 eV, but with an ε₂ of 6.0 that is too damped to count as a plasmon. The lowest zero that is sharp, or has little loss, is the plasmon at 15.29 eV.", "Up to 8 eV, the mean ε₂ of the transitions between bands has local peaks of 9.8 at 2.5 eV and 9.1 at 4.5 eV. For light polarised along a, the ε₂ of the transitions between bands is already over 1 at 0.3 eV, the lowest energy that is looked at, so no onset is given. A clear window, in which it stays under 1 just above the plasmon, is looked for only where the plasmon lies under 5 eV.", "At 633 nm, by axis, ε is −0.23 + 6.0i along a, 6.3 + 5.2i along b and 6.0 + 8.3i along c. Depending on the polarisation, it reflects 35% along a, 26% along b and 33% along c, a contrast of 9 points.", "Between 0.5 and 5 eV, a small sphere of it in water absorbs with its most prominent peak at 1.68 eV, where its cross-section for each volume is 18 μm² per μm³ and ε is −2.9 + 6.7i for the polarisation that absorbs most. By 5 eV that cross-section has risen further, to 44. The sphere's plasmon needs ε₁ near −3.5 and a small ε₂.", "From 6.00 eV to 7.62 eV, ε₁ is negative for one polarisation and positive for another, and that is the widest of several such stretches. But to count as hyperbolic it has to be larger in size than ε₂ in both, and no such range is 0.05 eV wide. Within that stretch it comes nearest at 6.46 eV, where ε is 0.38 + 7.4i along a, −0.83 + 5.7i along b and 0.97 + 6.7i along c."]}, "run_times": {"this_property": ["r²SCAN single point with independent-particle optics (8 atoms, 400 k-points, 83 empty bands, k·p interpolation between the k-points): 43 min on 4 vCPUs (AMD EPYC)."]}}